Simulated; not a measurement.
{"formula": "Sc3TaRh12", "space_group": "P4/mmm", "property": "electric field gradients and quadrupole couplings", "method": {"name": "r²SCAN", "program": "dft", "known_error": "In our tests on 74 crystals, 83 quadrupole couplings of various elements lay typically 10% from the measured ones, and within 25% four times in five, though small ones can be far off."}, "notes": ["The gradients are for atoms at rest. Vzz is the tensor's principal value of largest size. A coupling is the size of eQVzz/h, for the isotope's tabulated quadrupole moment Q (Stone, IAEA, INDC(NDS)-0833, 2021). A site's number counts its element's sites in the structure's order.", "Spin–orbit coupling is left out, which can move the gradients at and beside Ta. In our tests it moved some heavy elements' by next to nothing, and Bi's in Bi₂Se₃ by over half."], "structure": {"cell": {"a": 3.887, "c": 15.576}, "sites": [["Sc", "1a", 0, 0, 0], ["Sc", "2g", 0, 0, 0.2513], ["Ta", "1b", 0, 0, 0.5], ["Rh", "1c", 0.5, 0.5, 0], ["Rh", "1d", 0.5, 0.5, 0.5], ["Rh", "2h", 0.5, 0.5, 0.2507], ["Rh", "4i", 0, 0.5, 0.1254], ["Rh", "4i", 0, 0.5, 0.3792]], "relaxed_in": "r²SCAN", "starting_structure": "a guess, made by putting other elements into another crystal's structure, and relaxing or resizing it with learned potentials"}, "values": {"sites": {"Sc1": {"Vzz_1e21_V_per_m2": 0.06, "asymmetry": 0.0, "Vzz_axis": "along c", "isotope": "45Sc", "quadrupole_coupling_size_MHz": 0.325, "highest_NQR_line_MHz": 0.07}, "Sc2": {"Vzz_1e21_V_per_m2": 0.23, "asymmetry": 0.0, "Vzz_axis": "along c", "isotope": "45Sc", "quadrupole_coupling_size_MHz": 1.2, "highest_NQR_line_MHz": 0.257}, "Ta": {"Vzz_1e21_V_per_m2": -1.32, "asymmetry": 0.0, "isotope": "181Ta", "quadrupole_coupling_size_MHz": 101, "highest_NQR_line_MHz": 21.7}, "Rh1": {"Vzz_1e21_V_per_m2": -6.19, "asymmetry": 0.0}, "Rh2": {"Vzz_1e21_V_per_m2": -1.9, "asymmetry": 0.0}, "Rh3": {"Vzz_1e21_V_per_m2": -5.95, "asymmetry": 0.0}, "Rh4": {"Vzz_1e21_V_per_m2": -6.0, "asymmetry": 0.1}, "Rh5": {"Vzz_1e21_V_per_m2": -4.12, "asymmetry": 0.07}}}, "ground_state": {"method": "r²SCAN", "program": "dft", "energy_above_hull_meV_per_atom": 9, "magnetic_order": "none"}, "notes_on_the_results": {"notes": ["At Sc1, a coarser mesh of k-points changes the gradient by 14%.", "At Ta, Rh1, Rh2, Rh3, Rh4 and Rh5, a coarser mesh of k-points may change the gradient by up to a quarter, or by 0.04 × 10²¹ V/m² where it is small."]}, "run_times": {"this_property": ["r²SCAN single point with electric field gradients (16 atoms, 768 k-points): 22 s on 16 vCPUs (Intel Xeon).", "r²SCAN single point with electric field gradients (16 atoms, 392 k-points): 27 s on 4 vCPUs (AMD EPYC).", "Together these used 7.7 vCPU-minutes."]}}